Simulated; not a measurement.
{"formula": "IrNb3(PO4)6", "space_group": "R3", "property": "refractive index and optical absorption", "method": {"name": "r²SCAN by independent particles, moved to HSE06's gap, without excitons, local fields, phonons or spin–orbit coupling", "program": "dft", "known_error": "In our tests on 54 crystals with direct gaps over 1.2 eV, it missed the refractive index measured below the gap by 3% on average, while Abbe numbers were about a quarter too high, and absorption near the edge was often only half the measured."}, "notes": ["If p, d or f levels of Ir form a band edge, spin–orbit coupling mixes them, which can brighten a weak or forbidden transition, though not one that parity forbids.", "The onsets share the error of HSE06's gap. We have no test on such crystals, and in our tests on nine compounds of Pd, Pt or Ir without moments, none an oxide, fluoride or chloride, HSE06 missed the measured gap by 0.3 eV on average, either way.", "Coordinates of k are in the reciprocal axes of the conventional cell.", "The remaining notes are on the crystal's structure and ground state.", "In our tests on compounds of Rh, Ir, Pd, Pt or Au with oxygen or a halogen, the gap in r²SCAN was typically 30 to 50% narrower than HSE06's, which may itself be too wide.", "With spin–orbit coupling a gap in r²SCAN is usually too narrow, so it needn't be nearer the real one than the gap without."], "caution": "Some of these results are doubtful; see the notes after them.", "structure": {"cell": {"a": 8.592, "c": 22.291}, "sites": [["Ir", "3a", 0, 0, 0.002], ["Nb", "3a", 0, 0, 0.2171], ["Nb", "3a", 0, 0, 0.4991], ["Nb", "3a", 0, 0, 0.7138], ["P", "9b", 0.0053, 0.2808, 0.105], ["P", "9b", 0.0067, 0.7179, 0.6079], ["O", "9b", 0.0067, 0.8188, 0.5508], ["O", "9b", 0.0041, 0.8153, 0.2664], ["O", "9b", 0.0565, 0.2152, 0.7605], ["O", "9b", 0.0719, 0.2209, 0.0525], ["O", "9b", 0.1471, 0.4786, 0.1167], ["O", "9b", 0.1587, 0.4743, 0.8297], ["O", "9b", 0.1764, 0.7146, 0.3278], ["O", "9b", 0.188, 0.7354, 0.614]], "relaxed_in": "r²SCAN", "starting_structure": "a guess, made by putting other elements into another crystal's structure, and relaxing or resizing it with learned potentials"}, "values": {"refractive_index_at_long_wavelengths": 1.89, "electronic_permittivity": 3.57, "refractive_index_at_589_nm": 2.07, "birefringence_at_long_wavelengths": 0.004, "birefringence_at_589_nm": 0.001, "abbe_number": null, "onset_of_direct_absorption_at_1_per_μm_eV": 2.37, "onset_above_band_gap_eV": 0.02, "onset_of_direct_absorption_at_10_per_μm_eV": 2.44, "direct_absorption_at_589_nm_per_μm": 0, "efficiency_of_an_ideal_solar_cell_0.5_μm_thick_by_direct_absorption_percent": 12.7}, "ground_state": {"method": "r²SCAN", "program": "dft", "energy_above_hull_meV_per_atom": 0, "magnetic_order": "none"}, "notes_on_the_results": {"notes": ["Every transition is moved up by 1.05 eV, which makes the least direct gap 2.36 eV, as in HSE06. That is also its band gap, to within 0.02 eV.", "The transition across r²SCAN's least direct gap, at the zone-boundary point k = (0, 0, 1.5), is weak: its Kane energy 2|p|²/m is 0.02 eV, as a mean over polarisations (0.00 across c and 0.06 along c). That is summed over the 3 transitions within about 0.03 eV of the lowest. No transition at that point up to 3.0 eV higher has a mean Kane energy of 1 eV. But absorption is strong just above that gap, so the transition across the least direct gap doesn't describe the edge.", "Up to 9 eV, the mean ε₂, smoothed, has peaks of 2.4 at 2.7 eV, 4.1 at 5.6 eV and 2.6 at 7.0 eV.", "The mean index rises by 0.1994 from 656 to 486 nm, for an Abbe number of 5.4, which doesn't count, since the crystal absorbs at or near those wavelengths.", "Sunlight (AM1.5G) offers 8.1 mA/cm² above the band gap of 2.36 eV, of which a film 500 nm thick on a mirror, with no reflection at its front, absorbs 6.7. With only the radiative loss of a perfect absorber with that gap, a film's efficiency would be 12.7%.", "Spin–orbit coupling, which is left out, narrows the least direct gap by 0.45 eV, and may move the onsets by as much. The absorption at 589 nm could then be much stronger. A solar cell's efficiency could be far from this one."]}, "run_times": {"this_property": ["HSE06 single point with band energies (34 atoms, 50 k-points, bands at 5 k-points): 2.6 min on 16 vCPUs (AMD EPYC).", "r²SCAN single point with independent-particle optics, 2 runs (34 atoms, 50 k-points): 24 s (1 k-point for the optics, 64 empty bands) and 3.6 min (122 empty bands) on 16 vCPUs (AMD EPYC).", "Together these used 1.8 vCPU-hours."]}}